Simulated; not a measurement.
{"formula": "Ti3NbZn2", "space_group": "P4/mmm", "property": "optical response and colour of a metal", "method": {"name": "r²SCAN", "program": "dft", "known_error": "In our tests on 21 metals, its reflectance near 633 nm missed the measured one by 4 percentage points in the median, but by 19 to 28 in copper, TiN and AuAl₂, and in an earlier test by 38 in VN."}, "notes": ["The spectrum is that of independent particles, without local fields or spin–orbit coupling. The free electrons' damping isn't calculated, but taken as 0.1 eV. The transitions between bands are smeared by 0.1 eV, and their lifetimes, which would smooth peaks and dips, are left out.", "A reflectance is a flat surface's at normal incidence, and the colour is that of its mirror reflection in daylight. They and ε are means over polarisations. The film is free-standing and has that mean ε, and the sunlight is AM1.5G. The sphere is far smaller than the wavelength, and a value for a range is a mean over photon energy.", "These are the figures of the magnetic order that is given, and can change much with that order. The plasma energy and colour can be far off if the moments are false.", "The lowest plasmon is taken as the first energy at which ε₁ rises through zero with an ε₂ under 2, or under 5 if that zero is sharp. The strongest peak of energy loss can lie far higher. Over 8 eV ε₁ often grazes zero, so the plasmon can be many eV wide, and another zero could have counted. Its energy hasn't been tested against measurement.", "The remaining notes are on the crystal's structure and ground state.", "r²SCAN can give a metal moments that are too large, or that the real one lacks, and can choose the wrong order."], "values": {"unscreened_plasma_energy_of_free_electrons_eV": 2.66, "least_unscreened_plasma_energy_over_polarisations_eV": 1.77, "polarisation_of_plasmon_and_onset": "across c", "lowest_plasmon_eV": 16.88, "interband_onset_eV": null, "reflectance_percent": {"450 nm": 53, "550 nm": 55, "633 nm": 54, "650 nm": 53}, "permittivity_at_633_nm": {"ε1": 3.3, "ε2": 23}, "interband_ε2": {"0.5 eV": 73, "0.75 eV": 65, "1 eV": 42, "1.25 eV": 35, "1.5 eV": 25, "2 eV": 23, "3 eV": 13, "5 eV": 8.6}, "colour_CIELAB": {"L*": 79, "a*": -2, "b*": 2, "C*": 3}, "sunlight_absorbed_by_an_opaque_piece_percent": 42, "daylight_through_a_10_nm_film_percent": 20, "width_of_hyperbolic_range_eV": 0.0, "absorption_of_a_small_sphere_in_water_um2_per_um3": {"400 to 700 nm": 15, "700 to 1350 nm": 4.8}, "mean_interband_ε2_from_800_to_2500_nm": 47}, "structure": {"cell": {"a": 3.259, "c": 9.205}, "sites": [["Ti", "1a", 0, 0, 0], ["Ti", "2g", 0, 0, 0.3268], ["Nb", "1d", 0.5, 0.5, 0.5], ["Zn", "2h", 0.5, 0.5, 0.1641]], "relaxed_in": "r²SCAN", "starting_structure": "a calculated one from the Alexandria database"}, "ground_state": {"method": "r²SCAN", "program": "dft", "energy_above_hull_meV_per_atom": 32, "magnetic_order": "antiferromagnetic"}, "notes_on_the_results": {"notes": ["The free electrons' plasma energy is 2.66 eV (3.0 across c and 1.8 along c). The plasmon is given for light polarised across c, where the crystal conducts best. That polarisation's ε₁ first rises through zero at 0.33 eV, but with an ε₂ of 91 that is too damped to count as a plasmon. The lowest zero that is sharp, or has little loss, is the plasmon at 16.88 eV.", "For light polarised across c, the ε₂ of the transitions between bands is already over 1 at 0.3 eV, the lowest energy that is looked at, so no onset is given. A clear window, in which it stays under 1 just above the plasmon, is looked for only where the plasmon lies under 5 eV.", "The absorption of a small sphere of it in water has no strong, clear peak between 0.5 and 5 eV, but rises to 62 μm² per μm³ by 5 eV. The sphere's plasmon needs ε₁ near −3.5 and a small ε₂.", "From 0.78 eV to 1.82 eV, ε₁ is negative for one polarisation and positive for another, and that is the widest of several such stretches. But to count as hyperbolic it has to be larger in size than ε₂ in both, and no such range is 0.05 eV wide. Within that stretch it comes nearest at 1.48 eV, where ε is −4.7 + 26i across c and 4.5 + 25i along c."]}, "run_times": {"this_property": ["r²SCAN single point with independent-particle optics (12 atoms, 512 k-points, 174 bands, k·p interpolation between the k-points, spin-polarised): 77 s on 16 vCPUs (AMD EPYC)."]}}